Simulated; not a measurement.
{"reaction": "Bi(NMe2)3 + NH3 → Bi(NH2)(NMe2)2 + HNMe2", "what": "Exchange of NMe2 in tris(dimethylamido)bismuth with NH3, in the gas", "ligands": {"NMe2": "dimethylamido", "NH2": "amido"}, "about": "Each species is calculated as one uncharged molecule in vacuum, in its lowest form found, whatever its form in a real solid, liquid or vapour. Molecules are chosen to fill series, and some have never been made.", "series": ["Exchange of NMe2 in M(NMe2)3 with NH3, in the gas", "Exchange of X in BiX3 with NH3, in the gas", "Exchange of NMe2 in Bi(NMe2)3 with a co-reactant, in the gas"], "method": {"program": "The DFT code, in Gaussian basis sets, with all electrons and scalar relativity (X2C).", "structures": "Shapes, conformers and spins were searched with the learned potential OrbMol-v2. The lowest few of each spin were then relaxed in PBE0-D3(BJ), which also gave the harmonic vibrations. That used x2c-TZVPPall on C and H, and the energies' basis on other atoms.", "energies": "Single points on those structures, each with a search for lower electronic states, in x2c-TZVPPall (quadruple zeta from K on) with added diffuse functions, and with no counterpoise correction. Open shells are unrestricted, and so is a singlet where that lowers it. Each species has the spin that is lowest in ωB97M-V, which is the main method. ωB97M(2) is a double hybrid.", "CCSD(T)": "On restricted Hartree–Fock orbitals, in x2c-TZVPPall, plus MP2's change on going to x2c-QZVPPall with added diffuse functions. Hf to Hg instead have cc-pwCVTZ-PP and cc-pwCVQZ-PP, with core potentials. The valence is correlated, with any shells just under it, and the rest is frozen. It isn't extrapolated to a complete basis.", "thermal_terms": "An ideal gas at 1 bar, of rigid rotors with PBE0-D3(BJ)'s unscaled harmonic vibrations. The entropy of modes under about 100 cm⁻¹ is damped by Grimme's formula. Only one conformer counts, so entropies and free energies of floppy molecules are rough. All the methods share these terms, and the spin–orbit shift.", "charges_and_bond_orders": "Intrinsic charges and spin populations come from the DFT code's own form of intrinsic atomic orbitals, and bond orders are Wiberg–Mayer indices in similar orbitals.", "spin_orbit_coupling": "Its shift is that of self-consistent two-component PBE0, in a triple-zeta basis with spin–orbit core potentials on heavy atoms. A light degenerate radical has its first-order lowering instead, and a free F, Cl or Br atom has its hydride's shift plus that lowering (an atom's from the DFT code's built-in PBE atom)."}, "check_against_measurements": "This reaction counts as unchecked, as the check had too few cases like it. On 30 measured exchange enthalpies (nearly all the mean, per ligand, of replacing all of a centre's halides, methyls or hydrides with HF or water), ωB97M-V is off by a mean of 5 kJ/mol (11%), and passes the marks that were set beforehand.", "check_of_the_search": "Of 139 random reactions that were searched again, with 2.5 times the effort and other random starts, 0 of 263 species and 2 of 32 saddles came out over 4 kJ/mol lower. The largest fall in a barrier was 41 kJ/mol (13%). The reaction enthalpies moved by a mean of 0.1 kJ/mol (0.04%). That leaves out 1 whose repeat hadn't ended.", "products_less_reactants": {"enthalpy_at_298_K_kJ_per_mol": {"ωB97M-V": 3.6, "PBE0-D3(BJ)": 4.3, "r²SCAN-D4": 3.4, "ωB97M(2)": 5.6, "CCSD(T)": 5.8}, "agreement": "The 5 values leave its sign open, as at least one is within 4 kJ/mol of zero. They span 2 kJ/mol.", "its_parts_kJ_per_mol": {"ωB97M-V electronic energy": 2.4, "spin–orbit shift": -0.2, "PBE0-D3(BJ) zero-point energy": 4.9, "heating to 298 K": -3.5}, "PBE0-D3(BJ)_entropy_at_298_K_J_per_mol_K": 32, "ωB97M-V_Gibbs_energy_at_1_bar_kJ_per_mol": {"298 K": -6, "500 K": -13, "700 K": -21}, "D3(BJ)_dispersion's_part_of_PBE0's_value_kJ_per_mol": 10.2}, "barrier": {"path": "One step, in the reactant's spin, in which one molecule of the co-reactant binds to the centre, and passes a hydrogen to the leaving ligand's donor atom. No other mechanism was searched, and one may be faster. Any complex of the two reactants isn't calculated here. Where a Lewis acid meets a base such as NH3 or H2O, the barrier from their complex can be higher by 100 kJ/mol or more.", "search": "It's the lowest found in 32 tries with the learned potential OrbMol-v2, refined in PBE0-D3(BJ). Only the potential's own saddle, which lies close by, was followed downhill to both sides.", "check_against_measurements": "This kind of step is unchecked, as the check had no such case. A check on 9 measured activation energies (of β-hydride elimination from alkyls of B, Al and Ga, and of the decay of SiH4, Si2H6 and GeH4) missed its marks, as only 5 gave a saddle in PBE0. With ωB97M-V added for such saddles, 9 of the same cases give one, and ωB97M-V is off by a mean of 10 kJ/mol (6.3%), and most on Si2H6, whose saddle lies under its products. Its changes between like molecules are 83% off, and too few are clear for a verdict.", "from_the_separate_reactants_to_the_saddle_without_tunnelling": {"enthalpy_at_298_K_kJ_per_mol": {"ωB97M-V": 57.3, "PBE0-D3(BJ)": 44.5, "r²SCAN-D4": 39.6, "ωB97M(2)": 58.6, "CCSD(T)": 57.1}, "agreement": "The 5 values agree on its sign. They span 19 kJ/mol, or 33% of ωB97M-V's.", "its_parts_kJ_per_mol": {"ωB97M-V electronic energy": 62.4, "spin–orbit shift": 2.6, "PBE0-D3(BJ) zero-point energy": -3.5, "heating to 298 K": -4.2}, "PBE0-D3(BJ)_entropy_at_298_K_J_per_mol_K": -151, "ωB97M-V_Gibbs_energy_at_1_bar_kJ_per_mol": {"298 K": 102, "500 K": 133, "700 K": 162}, "D3(BJ)_dispersion's_part_of_PBE0's_value_kJ_per_mol": -14.3}, "saddle_in_PBE0-D3(BJ)": {"imaginary_wavenumber_cm⁻¹": 943, "breaking": [{"bond": "N–H", "length_Å": 1.396, "order": 0.38}, {"bond": "Bi–N", "length_Å": 2.32, "order": 0.53}], "forming": [{"bond": "N–H", "length_Å": 1.197, "order": 0.51}, {"bond": "Bi–N", "length_Å": 2.543, "order": 0.34}], "moving_hydrogen's_intrinsic_charge_e": 0.29, "centre's_intrinsic_charge_e": 1.15, "atoms_Å": "Bi 0.000 0.000 0.000; C 0.133 -1.438 -2.653; N -0.474 -1.591 -1.348; C -0.442 -2.963 -0.909; H 1.167 -1.815 -2.702; H 0.134 -0.389 -2.951; H -0.447 -1.995 -3.400; H -1.000 -3.093 0.018; H -0.921 -3.593 -1.670; H 0.573 -3.362 -0.752; C -0.733 2.748 -1.262; N -1.014 1.348 -1.379; C -2.136 1.066 -2.222; H 0.123 2.921 -0.598; H -1.580 3.326 -0.856; H -0.479 3.201 -2.234; H -1.965 1.410 -3.255; H -3.061 1.562 -1.879; H -2.321 -0.009 -2.259; C -3.093 -0.850 0.570; N -1.920 -0.349 1.255; C -2.215 0.786 2.103; H -3.811 -1.261 1.290; H -3.590 -0.054 0.009; H -2.811 -1.630 -0.136; H -1.328 1.065 2.677; H -2.531 1.653 1.513; H -3.014 0.548 2.814; N 0.078 -1.695 1.894; H -1.202 -1.149 1.783; H 0.242 -2.686 1.771; H 0.650 -1.404 2.679"}}, "rates": {"method": "Transition-state theory for this one path, with no tunnelling or recrossing, for a free precursor molecule in 100 Pa of the co-reactant. It's capped where the step or its reverse would outrun the collisions of hard spheres 5 Å across. Where the two bind by over about 90 kJ/mol, most of the precursor can be held as their complex, and reacts more slowly than this. It's the forward rate alone, in the high-pressure limit, so a small molecule at a reactor's pressure can be far slower, and a surface far faster. The rates aren't checked against measurements, and an error of 10 kJ/mol changes one 8-fold at 300 °C. The methods share their entropies, whose error can be tenfold too, and isn't in the spread.", "200 °C": {"log10_of_the_rate_per_s": {"ωB97M-V": -4.2, "PBE0-D3(BJ)": -2.8, "r²SCAN-D4": -2.3, "ωB97M(2)": -4.4, "CCSD(T)": -4.2}, "spread_across_methods_in_powers_of_ten": 2.1, "in_ωB97M-V": {"set_by": "the saddle", "ΔH_kJ_per_mol": 58, "log10_of_the_prefactor_of_exp(−ΔH/RT)_per_s": 2.2}}, "300 °C": {"log10_of_the_rate_per_s": {"ωB97M-V": -3.0, "PBE0-D3(BJ)": -1.8, "r²SCAN-D4": -1.4, "ωB97M(2)": -3.1, "CCSD(T)": -3.0}, "spread_across_methods_in_powers_of_ten": 1.7, "in_ωB97M-V": {"set_by": "the saddle", "ΔH_kJ_per_mol": 59, "log10_of_the_prefactor_of_exp(−ΔH/RT)_per_s": 2.4}}, "400 °C": {"log10_of_the_rate_per_s": {"ωB97M-V": -2.1, "PBE0-D3(BJ)": -1.1, "r²SCAN-D4": -0.8, "ωB97M(2)": -2.2, "CCSD(T)": -2.1}, "spread_across_methods_in_powers_of_ten": 1.5, "in_ωB97M-V": {"set_by": "the saddle", "ΔH_kJ_per_mol": 60, "log10_of_the_prefactor_of_exp(−ΔH/RT)_per_s": 2.5}}}, "species": [{"species": "Bi(NMe2)3", "name": "tris(dimethylamido)bismuth", "formula": "C6H18BiN3", "spin": "singlet", "starts_relaxed": {"by the learned potential": 32, "by DFT, until clearly higher": 3}, "in_PBE0-D3(BJ)": {"bonds_to_the_centre": [{"ligand": "NMe2", "count": 3, "distances_Å": {"Bi–N": 2.137}, "bond_order": 0.81, "relaxed_force_constant_N_per_m": 213, "ligand's_intrinsic_charge_e": -0.36}], "angles_degrees": {"N–Bi–N": [90, 106]}, "centre's_charge_e": {"intrinsic": 1.09, "Bader": 1.47}, "dipole_moment_D": 1.17, "highest_filled_level_eV": -5.55, "orbital_gap_eV": 4.94, "zero_point_energy_kJ_per_mol": 640.7, "entropy_at_298_K_J_per_mol_K": 519, "strongest_harmonic_infrared_bands_[cm⁻¹,km/mol]": [[967, 296], [2943, 551], [2959, 198], [2999, 250], [3013, 123]], "atoms_Å": "Bi 0.000 0.000 0.000; C 0.393 -1.686 -2.510; N -0.379 -1.662 -1.290; C -0.416 -2.952 -0.644; H 1.422 -2.059 -2.374; H 0.446 -0.687 -2.947; H -0.090 -2.346 -3.242; H -0.962 -2.889 0.300; H -0.938 -3.674 -1.285; H 0.583 -3.372 -0.438; C -0.365 2.731 -1.323; N -0.608 1.331 -1.552; C -1.806 1.092 -2.314; H 0.533 2.877 -0.714; H -1.199 3.244 -0.816; H -0.197 3.255 -2.274; H -1.708 1.516 -3.322; H -2.702 1.541 -1.858; H -1.978 0.019 -2.417; C -3.000 -0.778 0.443; N -1.761 -0.473 1.108; C -1.952 0.247 2.340; H -3.606 -1.455 1.060; H -3.612 0.116 0.244; H -2.804 -1.276 -0.508; H -0.991 0.491 2.803; H -2.511 1.189 2.215; H -2.511 -0.364 3.062"}}, {"species": "NH3", "name": "ammonia", "formula": "H3N", "smiles": "N", "spin": "singlet"}, {"species": "Bi(NH2)(NMe2)2", "name": "amidobis(dimethylamido)bismuth", "formula": "C4H14BiN3", "spin": "singlet", "starts_relaxed": {"by the learned potential": 32, "by DFT, until clearly higher": 3}, "in_PBE0-D3(BJ)": {"bonds_to_the_centre": [{"ligand": "NH2", "count": 1, "distances_Å": {"Bi–N": 2.137}, "bond_order": 0.86, "relaxed_force_constant_N_per_m": 207, "ligand's_intrinsic_charge_e": -0.38}, {"ligand": "NMe2", "count": 2, "distances_Å": {"Bi–N": 2.138}, "bond_order": 0.82, "relaxed_force_constant_N_per_m": 216, "ligand's_intrinsic_charge_e": -0.36}], "angles_degrees": {"N–Bi–N": [88, 90, 104]}, "centre's_charge_e": {"intrinsic": 1.11, "Bader": 1.45}, "dipole_moment_D": 1.36, "highest_filled_level_eV": -5.74, "orbital_gap_eV": 5.02, "zero_point_energy_kJ_per_mol": 493.2, "entropy_at_298_K_J_per_mol_K": 472, "strongest_harmonic_infrared_bands_[cm⁻¹,km/mol]": [[495, 102], [619, 59], [965, 182], [2939, 522], [3014, 216]], "atoms_Å": "Bi 0.000 0.000 0.000; N -0.478 -0.189 2.074; H -1.320 -0.728 2.234; H 0.280 -0.649 2.566; C 2.866 0.935 -0.440; N 1.862 0.866 0.596; C 1.746 2.111 1.320; H 2.708 1.759 -1.156; H 3.852 1.093 0.014; H 2.903 -0.004 -0.996; H 0.952 2.045 2.065; H 2.683 2.318 1.851; H 1.548 2.982 0.672; C 0.212 -2.818 -1.135; N 1.011 -1.828 -0.457; C 1.841 -2.404 0.570; H -0.434 -2.351 -1.884; H 0.857 -3.530 -1.665; H -0.429 -3.408 -0.458; H 2.565 -3.099 0.125; H 2.400 -1.621 1.085; H 1.269 -2.973 1.322"}}, {"species": "HNMe2", "name": "dimethylamine", "formula": "C2H7N", "smiles": "CNC", "spin": "singlet"}], "run_times": ["search over shapes, conformers and spins, with the learned potential OrbMol-v2, 4 runs (4 to 28 atoms): 11 to 264 s each on 4 vCPUs (AMD EPYC).", "PBE0-D3(BJ) relaxations and vibrations, in the DFT code (28 atoms): 449 s on 16 vCPUs (AMD EPYC).", "single points in four functionals, with PBE0's charges and bond orders, in the DFT code, 2 runs (28 to 32 atoms): 146 to 177 s each on 16 vCPUs (AMD EPYC).", "PBE0-D3(BJ) relaxations and vibrations, in the DFT code, 2 runs (4 to 10 atoms): 7 to 17 s each on 4 vCPUs (AMD EPYC).", "single points in four functionals, with PBE0's charges and bond orders, in the DFT code, 2 runs (4 to 10 atoms): 15 to 28 s each on 4 vCPUs (AMD EPYC).", "PBE0-D3(BJ) relaxations and vibrations, in the DFT code (22 atoms): 500 s on 8 vCPUs (AMD EPYC).", "single points in four functionals, with PBE0's charges and bond orders, in the DFT code (22 atoms): 244 s on 8 vCPUs (AMD EPYC).", "PBE0 single points without and with spin–orbit coupling, in the DFT code, 2 runs (22 to 28 atoms): 16 to 25 s each on 8 vCPUs (AMD EPYC).", "CCSD(T) in a triple-zeta basis, and MP2 in a quadruple-zeta one, in the DFT code, 2 runs (28 to 32 atoms): 37 to 66 s each on one H200.", "PBE0 single points without and with spin–orbit coupling, in the DFT code, 2 runs (4 to 10 atoms): 3 to 4 s each on 4 vCPUs (AMD EPYC).", "CCSD(T) in a triple-zeta basis, and MP2 in a quadruple-zeta one, in the DFT code (4 atoms): 3 s on 4 vCPUs (AMD EPYC).", "CCSD(T) in a triple-zeta basis, and MP2 in a quadruple-zeta one, in the DFT code (22 atoms): 457 s on 32 vCPUs (AMD EPYC).", "CCSD(T) in a triple-zeta basis, and MP2 in a quadruple-zeta one, in the DFT code (10 atoms): 11 s on 8 vCPUs (AMD EPYC).", "search for the saddle point, with the learned potential OrbMol-v2 (32 atoms): 1,144 s on 4 vCPUs (AMD EPYC).", "PBE0-D3(BJ) saddle search and vibrations, in the DFT code (32 atoms): 298 s on 16 vCPUs (AMD EPYC).", "PBE0 single points without and with spin–orbit coupling, in the DFT code (32 atoms): 22 s on 16 vCPUs (AMD EPYC)."]}